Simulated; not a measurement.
{"property": "core-level binding energies and their shifts (XPS)", "surface": "bare Cu(111)", "species": "What this step leaves on the surface.", "step": "Dissociative adsorption, on bare Cu(111): AlMe₃ monomer dissociates at its bond to Me", "equation": "AlMe₃ → AlMe₂* + Me*", "notation": "A star marks what is bound to the surface. Me is methyl. AlMe₃ arrives as a monomer. Such compounds can form dimers or chains, and the energies leave out what it takes to part those.", "molecules": ["AlMe₃, trimethylaluminium (TMA)"], "structure_from": "r²SCAN+rVV10 in our DFT code relaxed it, after a search with a learned potential. In that functional the step's energy is -1.12 eV, where a negative one is downhill. That doesn't show that the step occurs, and the product may have lower forms.", "series": ["Core levels after a step on several surfaces: AlMe₃ monomer dissociates at its bond to Me, changing the surface", "Core levels after a step on bare Cu(111): MMe₃ dissociates at its bond to Me, changing the central atom M", "Core levels after a step on bare Cu(111): AlL₃ dissociates at its bond to L, changing the ligand L", "Core levels after a step on bare Cu(111): a precursor of Al dissociates at its bond to Me, changing the rest of the precursor", "Core levels after a step on bare Cu(111): AlMe₃ monomer loses one Me after another, the first as it arrives from the gas, changing the number of ligands already lost"], "slab": "The slab was cut from the bulk crystal, with 4 atomic layers. The lowest 2 are held at the bulk's places. Here its cell has 64 Cu, Al, 3 C and 9 H in all, on 0.88 nm², which makes 1.14 of the added species per nm².", "definition": "A binding energy is the energy that takes one electron out of that atom's core shell, with the other electrons relaxed and the nuclei held, as in the main line of an X-ray photoelectron spectrum (XPS). It counts from the Fermi level. For a shift from a gas, the clean face's work function is added. A shift is this line less the other, so that a positive one is a higher binding energy. Its initial-state part is the change in the depth of the shell's Kohn–Sham level without a hole, and its final-state part is the rest, which is negative where the hole is better screened. Satellites, multiplets and vibrations are left out.", "method": "Plane-wave PAW DFT in VASP 6.6.1, in r²SCAN, RPBE and PBEsol, all on that one structure, with a cutoff of 450 eV, real-space projectors, Gaussian smearing of 0.15 eV, a shifted 4×4 mesh, and the Coulomb kernel cut off across the vacuum. The PAW files are Cu, Al_GW, C and H. Each energy is the difference of two self-consistent total energies, with and without the hole (ΔSCF). The hole is spherical and has no spin, and the rest of the core is frozen. The runs have no spin. The electron goes to the Fermi level. Our own classical correction, for a charge and its mirror image with the calculated dipole, takes out the repulsion of the hole's periodic images. Charges are Bader's, from critic2, and count the hole's own. They're only a rough guide to a shift, since a hole makes its atom's basin swell, and the border between two atoms of one element moves easily. So a species' gain of Bader electrons overstates what the hole draws from the slab, most of all where its atom is bonded to the surface. A bond here is a distance within about 0.4 Å of the sum of two covalent radii. For H that is 0.3 Å, so a line's fragment may be named without an H that bridges to the surface.", "scale": "The calculation gives only differences, so each functional is made to match one measured line of each element, which no shift depends on: Al 2p3/2 at 72.7 eV from the Fermi level in aluminium (as given by Preobrajenski et al., 2021); C 1s at 290.84 eV in CH4 gas (as given by Wang and Chong, 2025); Cu 2p3/2 at 932.7 eV from the Fermi level in copper (as given by the X-Ray Data Booklet).", "known_errors": "Our lab check was on faces of metals, clean and with atoms or small molecules. r²SCAN missed 19 measured shifts of the substrate's own top atoms by 0.07 eV on average, or 20% of their mean size (RPBE by 0.06 eV and PBEsol by 0.06 eV), and by 0.1 at most, and had the right sign in 15 of the 15 of 0.2 eV or more. It missed 34 binding energies by 0.20 eV on average, or 0.05% (RPBE by 0.26 eV and PBEsol by 0.27 eV), and by 0.7 at most. In a change of those from one species or surface to another it missed by 0.29 eV, or 23% of the changes' mean size. That met our own marks. It had no case like this one, with such a species on this sort of substrate, so these values' errors may be larger. The scale of Al is set in a metallic crystal, and carries over to other materials less well. On such scales r²SCAN's binding energies of gases were off from measurements by -0.1 to +0.1 eV for Sn, -1.2 to -0.3 eV for Ti, -1.1 to -0.3 eV for Cr, +0.3 to +0.4 eV for Fe and +0.2 to +0.9 eV for Co (at most 0.3%), and no other element was tested. A distance between such a line and another element's has that error too, and shifts between like compounds should be surer. On the molecules by which we chose the PAW files, r²SCAN's shifts differed on average from those of all-electron PySCF, whose whole core relaxes, by 0.15 eV for Al (6%; 6 molecules; 0.09 eV in the final-state part alone), 0.05 eV for C (1%; 10 molecules; 0.03 eV in the final-state part alone) and 0.09 eV for Cu (16%; 3 molecules; 0.10 eV in the final-state part alone). In tests on Al, Cu or Ru, a line moved by 0.02 eV on average and 0.07 at most with the holes twice as far apart, at the same coverage (6 holes, in PBEsol); by 0.01 eV on average and 0.02 at most with a finer k-mesh (6 holes, in PBEsol); by 0.04 eV on average and 0.14 at most with a cutoff of 600 eV and exact projectors (6 holes, in r²SCAN). At the top of a tall species the holes' distance moved one by 0.11 eV. No thicker slab of a metal was tested. No shift of a surface species from a free molecule was checked against measurements, and such a one also has the error of the face's vacuum level. The lines are for this coverage, and include the field of the species in the other cells. In three PBEsol tests outside metals, a quarter of the coverage moved a line by 0.14 to 0.37 eV, or 14 to 27% of the species' change to the vacuum level. A line also depends on its structure: bonds 0.02 Å shorter moved one molecule's Hf 4f by 0.22 eV.", "substrate": {"about": "Its own lines are of a hole in a supercell of 64 atoms of the bulk crystal, at the slab's calculated lattice. The scales' crystals have lattices of their own, so even a pure metal's line can differ a little from the one that sets its scale.", "binding_energy_eV": {"Cu 2p3/2": {"r²SCAN": 932.8, "RPBE": 932.81, "PBEsol": 932.81}}, "clean_face's_work_function_eV": {"r²SCAN": 4.85, "RPBE": 4.61, "PBEsol": 4.92}, "work_function_with_the_species_in_r²SCAN_eV": 4.46}, "lines": [{"line": "Al 2p3/2", "atom": "Al1", "which_is": "Al in C2H6Al, bonded to 2 C, and to 3 Cu of the surface", "atoms_like_it_with_itself": 1, "bond_lengths_ang": {"C": [1.97, 1.97], "surface Cu": [2.49, 2.52, 2.83]}, "height_over_the_clean_face's_outermost_heavy_atom_ang": 2.1, "binding_energy_eV": {"r²SCAN": 72.34, "RPBE": 72.41, "PBEsol": 72.41}, "shifts": [{"from": "free AlMe3's Al bonded to 3 C", "eV": {"r²SCAN": -2.15, "RPBE": -2.26, "PBEsol": -1.99}, "initial-state_part_in_r²SCAN_eV": 1.08, "final-state_part_in_r²SCAN_eV": -3.23}], "in_r²SCAN": {"bader_charge_without_and_with_the_hole_e": [2.03, 1.29], "species'_gain_of_bader_electrons_with_the_hole": 1.45, "correction_for_the_hole's_images_already_included_eV": -0.01}}, {"line": "C 1s", "atom": "C2", "which_is": "C in CH3, bonded to 3 H, and to 3 Cu of the surface", "atoms_like_it_with_itself": 1, "bond_lengths_ang": {"H": [1.1, 1.1, 1.1], "surface Cu": [2.17, 2.21, 2.22]}, "height_over_the_clean_face's_outermost_heavy_atom_ang": 1.7, "binding_energy_eV": {"r²SCAN": 283.6, "RPBE": 283.7, "PBEsol": 283.75}, "shifts": [{"from": "free AlMe3's C bonded to 3 H and Al", "eV": {"r²SCAN": -1.0, "RPBE": -1.13, "PBEsol": -0.87}, "initial-state_part_in_r²SCAN_eV": 2.26, "final-state_part_in_r²SCAN_eV": -3.26}], "in_r²SCAN": {"bader_charge_without_and_with_the_hole_e": [-0.47, -1.19], "species'_gain_of_bader_electrons_with_the_hole": 0.65, "correction_for_the_hole's_images_already_included_eV": -0.01}}, {"line": "C 1s", "atom": "C3", "which_is": "C in C2H6Al, bonded to 3 H and Al", "atoms_like_it_with_itself": 2, "bond_lengths_ang": {"H": [1.09, 1.1, 1.1], "Al": [1.97]}, "height_over_the_clean_face's_outermost_heavy_atom_ang": 3.2, "binding_energy_eV": {"r²SCAN": 283.03, "RPBE": 283.14, "PBEsol": 283.12}, "shifts": [{"from": "free AlMe3's C bonded to 3 H and Al", "eV": {"r²SCAN": -1.57, "RPBE": -1.69, "PBEsol": -1.5}, "initial-state_part_in_r²SCAN_eV": 0.68, "final-state_part_in_r²SCAN_eV": -2.25}], "in_r²SCAN": {"bader_charge_without_and_with_the_hole_e": [-0.66, -1.33], "species'_gain_of_bader_electrons_with_the_hole": 0.55, "correction_for_the_hole's_images_already_included_eV": -0.13}}, {"line": "Cu 2p3/2", "atom": "Cu4", "which_is": "surface Cu bonded to 9 Cu, and to C of the species", "atoms_like_it_with_itself": 3, "bond_lengths_ang": {"Cu": "2.51 to 2.57", "species C": [2.21]}, "height_over_the_clean_face's_outermost_heavy_atom_ang": 0.1, "binding_energy_eV": {"r²SCAN": 932.62, "RPBE": 932.64, "PBEsol": 932.65}, "shifts": [{"from": "the substrate's own line", "eV": {"r²SCAN": -0.18, "RPBE": -0.17, "PBEsol": -0.17}, "initial-state_part_in_r²SCAN_eV": -0.19, "final-state_part_in_r²SCAN_eV": 0.01}], "in_r²SCAN": {"bader_charge_without_and_with_the_hole_e": [0.12, 0.62], "range_of_the_like_atoms'_initial-state_shifts_from_this_one_eV": [-0.03, 0.03], "correction_for_the_hole's_images_already_included_eV": 0.0}}, {"line": "Cu 2p3/2", "atom": "Cu5", "which_is": "surface Cu bonded to 9 Cu, and to Al of the species", "atoms_like_it_with_itself": 1, "bond_lengths_ang": {"Cu": "2.47 to 2.57", "species Al": [2.83]}, "height_over_the_clean_face's_outermost_heavy_atom_ang": 0.0, "binding_energy_eV": {"r²SCAN": 932.62, "RPBE": 932.62, "PBEsol": 932.62}, "shifts": [{"from": "the substrate's own line", "eV": {"r²SCAN": -0.19, "RPBE": -0.19, "PBEsol": -0.2}, "initial-state_part_in_r²SCAN_eV": -0.28, "final-state_part_in_r²SCAN_eV": 0.09}], "in_r²SCAN": {"bader_charge_without_and_with_the_hole_e": [0.0, 0.49], "correction_for_the_hole's_images_already_included_eV": 0.0}}, {"line": "Cu 2p3/2", "atom": "Cu6", "which_is": "surface Cu bonded to 9 Cu, and to Al of the species", "atoms_like_it_with_itself": 2, "bond_lengths_ang": {"Cu": "2.48 to 2.53", "species Al": [2.52]}, "height_over_the_clean_face's_outermost_heavy_atom_ang": 0.0, "binding_energy_eV": {"r²SCAN": 932.87, "RPBE": 932.88, "PBEsol": 932.88}, "shifts": [{"from": "the substrate's own line", "eV": {"r²SCAN": 0.06, "RPBE": 0.07, "PBEsol": 0.06}, "initial-state_part_in_r²SCAN_eV": 0.11, "final-state_part_in_r²SCAN_eV": -0.05}], "in_r²SCAN": {"bader_charge_without_and_with_the_hole_e": [-0.33, 0.17], "range_of_the_like_atoms'_initial-state_shifts_from_this_one_eV": [0.0, 0.06], "correction_for_the_hole's_images_already_included_eV": 0.0}}], "agreement_of_the_functionals": {"shifts_whose_sign_they_agree_on": 5, "shifts_whose_sign_they_disagree_on": 0, "other_shifts_within_0.1_eV_of_zero_in_one_or_more": 1, "their_mean_span": "0.13 eV, or 15% of the shifts' mean size"}, "clean_face's_top_atoms'_binding_energies_in_r²SCAN_eV": ["Cu bonded to 9 Cu, 0.0 Å deep: 932.48", "Cu bonded to 12 Cu, 2.0 Å deep: 932.77"], "structure": {"about": "In Å, with z along the outward normal. The atoms with lines are numbered, and the rest of the species and the slab's nearest atoms follow.", "cell_ang": [[10.07, 0.0, 0.0], [-5.035, 8.721, 0.0], [0.0, 0.0, 21.0]], "atoms": ["Al1 0.00 0.00 0.00", "C2 1.67 -3.96 -0.41", "C3 -1.49 0.66 1.11", "Cu4 2.90 -3.19 -2.07", "Cu5 1.62 -0.95 -2.11", "Cu6 -0.87 -1.01 -2.14", "H 2.55 -3.46 0.02", "H 1.69 -4.98 0.01", "H 0.80 -3.47 0.04", "C 1.54 -0.64 1.06", "H 1.90 0.21 1.64", "H 2.39 -1.04 0.50", "H 1.21 -1.41 1.77", "H -1.85 -0.15 1.76", "H -1.12 1.46 1.77", "H -2.35 1.04 0.56", "Cu 1.65 -5.36 -2.07", "Cu 0.39 -3.19 -2.05", "Cu 0.39 1.19 -2.16", "Cu -0.85 -2.47 -4.15", "Cu -2.13 -0.28 -4.18", "Cu 2.91 1.19 -2.13", "Cu -2.11 1.17 -2.12", "Cu 2.90 -0.28 -4.16", "Cu -2.13 -3.18 -2.13", "Cu 4.14 -2.47 -4.14", "Cu 0.39 -0.28 -4.20", "Cu -3.39 -1.01 -2.14", "Cu 1.64 -2.45 -4.15", "Cu 5.43 -3.18 -2.14", "Cu 4.16 -1.00 -2.15", "Cu 2.91 -4.64 -4.17", "Cu 4.20 -5.38 -2.17", "Cu 4.14 3.34 -2.16", "Cu 1.65 1.91 -4.18", "Cu -3.38 -2.45 -4.18", "Cu 4.16 -6.82 -4.19", "Cu 5.42 1.17 -2.14", "Cu 0.39 -4.63 -4.16", "Cu 5.43 -4.63 -4.18"]}, "run_times": ["the ground state of a slab in VASP, in PBEsol and then RPBE and then r²SCAN (77 atoms): 1,602 s on 16 vCPUs (AMD EPYC).", "a core hole of a slab in VASP, in PBEsol and then RPBE and then r²SCAN, 6 runs (77 atoms): 1,622 to 2,293 s each on 16 vCPUs (AMD EPYC)."]}